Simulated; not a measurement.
{"material": "amorphous SiO₂/largely crystalline HfO₂ with an oxide layer of B, at 10.9×10¹⁴ cations/cm²", "family": "thinner and thicker dipole layers between amorphous silica and largely crystalline hafnia", "design": {"dopant": "B", "codopant": null, "share": 50, "cations": 12}, "added_cations_1e14_per_cm2": {"B": 10.88}, "method": "Learned potentials made this structure. NEP89 quenched the two films, and PET-MAD relaxed them, and then, with every mass set to 25 u, melted the middle of the stack at 5000 K, held it at 3200 K for 4.5 ps, cooled it to 1400 K in 9 ps and then to 100 K, and relaxed it. r²SCAN at 500 eV (PAW, Γ point, dipole correction) then relaxed it for up to 12 steps, towards 0.12 eV/Å. Atoms tagged 0 stayed where the potentials put them, and those tagged 2 moved as one body. The undoped stacks' and crystalline oxides' values were calculated beforehand in the DFT code, with the same PAW files. A threshold shift is the vacuum step of a blank, which is the same stack with a layer of HfO₂, less this stack's. The blank's layer has as many cations as this one. What HSE06 adds to the blank is taken from a blank with eight. No cell was tested for whether bonds still join the silica to the hafnia.", "check_against_measurements": "At this dose the method failed its check. With La, Al and Y, mean shifts from the blank were 0.37 V off, where predicting no shift gives 0.29, though the three came out in the measured order. From the stack with no layer, which wasn't the check's zero, they were 0.20 V off. The measured values were interpolated or scaled from other doses, and the other elements and quantities are unchecked at this one. No measured shift was compared for B.", "limits": "There is no silicon channel, gate metal or fixed charge, and the layer was put at the interface by hand. The potentials have no explicit long-range electrostatics. PET-MAD's energies favour large dipoles more than r²SCAN's do, so it probably exaggerates differences between layers. The slab's free faces can set its gap. The melt's height is fixed by an assumed volume for each oxide, which the added thickness mostly repeats.", "note": "This is one small glass. Its step scatters from glass to glass by 0.6 to 1.2 V, depending on the layer, so only the mean of many is a prediction. A state's shares are as the DFT code divides it among the atoms, and another division would give other shares.", "zero_of_the_shifts": "The blank only adds HfO₂ to HfO₂, which should shift nothing, yet its vacuum step lies 0.41 ± 0.05 V from that of the stack with no layer, for an unknown cause. So the zero of these shifts is unsure by about that much, and those from the blank were mostly more negative than the measured ones. This layer's mean shift is negative from the blank and positive from the stack with no layer, so the calculation doesn't show which way it moves a threshold.", "threshold_shift_of_all_cells_V": {"mean": -0.184, "standard_error": 0.105, "cells": 127, "mean_from_the_stack_with_no_layer": 0.22}, "r2SCAN": {"vacuum_step_hafnia_less_silica_eV": -1.895, "slab_gap_eV": 3.847, "highest_filled_state_shares": {"O": 0.95, "Si": 0.01, "Hf": 0.02, "B": 0.02}, "lowest_empty_state_shares": {"O": 0.42, "Si": 0.0, "Hf": 0.57, "B": 0.0}, "threshold_shift_V": 0.208, "largest_force_left_eV_per_angstrom": 0.05, "dopants": {"B": {"effective_coordination_number": 3.02, "oxygen_bond_angstrom": 1.375, "share_of_its_oxygens_on_Si": 0.33, "share_of_its_oxygens_on_Hf": 0.64}}, "Si_O_Si_bridges": 40, "oxygens_on_one_Si": 16, "O_O_bonds": 0}, "structure_from_the_learned_potentials": {"cell_angstrom": [10.5, 10.5, 30.0], "elements": "O O O O O Si O Si O O O O Si O Si O Si O Si O O O O Si O Si Si Si O Si O O O Si O Si Si O Si Si O O Si O O Si O Si O O O O O O O Si Si O O O O Si O O O O O O Si O O Si O Hf O O O O Hf Hf O O Hf O O Hf O O Hf O Hf O O O O O Hf O Hf O O O O O O O Hf O O O Hf Hf Hf O O Hf O Hf Hf O O O Hf Hf Hf O O O O O O Hf Hf Hf O O Hf O O O O O O Hf B O O B O B O B O O O O B O O O O B B B B B O O B O B O O O", "tags": "000101110101011001100000000101101110000000101101110011000101111110111101122221211211221121212222121122221221211221121212221111222112111211111212111111111111111111111111111111", "positions_angstrom": [[1.98, 3.914, 8.102], [7.871, 2.614, 8.22], [5.545, 5.747, 6.724], [7.092, 9.826, 9.759], [4.013, 0.08, 6.144], [2.181, 1.911, 11.596], [5.158, 8.081, 10.519], [2.302, 5.685, 11.141], [9.98, 6.447, 5.342], [7.072, 2.642, 12.975], [4.756, 4.007, 8.492], [2.119, 4.052, 17.012], [0.583, 4.335, 8.832], [4.304, 8.947, 12.796], [8.387, 8.802, 12.594], [0.914, 9.46, 9.082], [7.845, 2.907, 6.605], [3.695, 5.028, 10.64], [2.048, 10.46, 9.648], [8.814, 4.104, 6.084], [8.344, 1.584, 5.77], [6.611, 7.559, 8.401], [1.002, 4.284, 5.688], [5.262, 9.753, 6.76], [1.362, 9.98, 6.568], [8.335, 0.04, 6.292], [10.143, 5.045, 6.183], [6.522, 1.796, 14.235], [5.351, 8.254, 6.137], [7.446, 6.044, 13.293], [5.967, 2.659, 15.473], [2.798, 0.661, 8.396], [1.836, 5.285, 12.652], [8.653, 8.431, 17.215], [2.536, 0.833, 12.781], [9.176, 7.733, 5.981], [5.084, 4.227, 6.922], [10.095, 8.07, 7.277], [2.203, 3.553, 6.514], [0.196, 9.522, 7.633], [6.27, 3.27, 6.354], [4.989, 9.603, 8.347], [5.495, 9.699, 13.625], [9.394, 0.018, 7.547], [8.797, 0.95, 10.069], [4.368, 3.677, 10.061], [2.123, 1.965, 6.209], [3.797, 8.459, 11.325], [5.767, 3.246, 10.72], [6.883, 5.094, 12.13], [6.756, 10.362, 6.631], [8.835, 9.25, 5.363], [8.234, 7.216, 12.499], [6.946, 9.389, 12.977], [10.26, 2.956, 9.004], [2.582, 0.539, 6.796], [6.294, 7.138, 6.854], [3.116, 9.688, 10.55], [7.734, 7.048, 6.173], [5.724, 6.877, 16.4], [8.35, 3.397, 10.753], [7.019, 3.573, 11.666], [8.496, 5.338, 14.261], [2.691, 7.265, 11.308], [1.29, 1.055, 10.552], [10.331, 5.324, 7.785], [3.383, 2.495, 10.657], [1.081, 5.22, 10.129], [8.805, 2.456, 9.524], [5.358, 0.811, 13.637], [3.7, 4.014, 6.106], [5.98, 8.75, 9.309], [9.088, 10.201, 20.46], [1.828, 7.368, 23.13], [5.326, 0.685, 24.658], [0.078, 0.998, 22.831], [5.325, 3.492, 24.596], [9.403, 1.131, 16.443], [8.829, 2.118, 23.125], [5.719, 2.636, 17.444], [0.841, 1.131, 14.417], [1.826, 0.685, 24.653], [0.312, 2.42, 15.887], [9.895, 8.907, 18.234], [5.329, 8.745, 24.604], [5.329, 7.369, 23.134], [2.326, 4.663, 20.499], [10.129, 6.134, 19.324], [3.579, 10.034, 24.229], [3.833, 2.633, 17.958], [0.08, 10.036, 24.227], [8.722, 7.394, 20.878], [3.577, 1.0, 22.838], [8.828, 5.933, 24.655], [5.323, 5.932, 24.657], [7.082, 8.777, 22.653], [2.257, 7.79, 15.364], [0.078, 6.252, 22.836], [5.537, 9.203, 17.118], [6.097, 9.579, 20.298], [1.826, 5.932, 24.651], [3.577, 6.252, 22.835], [1.824, 3.492, 24.59], [7.077, 6.253, 22.842], [3.927, 9.533, 19.005], [3.571, 3.522, 22.64], [0.075, 4.781, 24.22], [5.396, 4.373, 20.444], [0.077, 8.772, 22.649], [8.47, 2.257, 21.089], [10.002, 5.614, 15.489], [3.574, 4.782, 24.222], [5.326, 2.118, 23.129], [5.844, 0.546, 17.452], [5.776, 4.699, 17.47], [7.079, 10.035, 24.234], [5.273, 1.3, 21.063], [1.826, 2.117, 23.122], [6.784, 7.676, 20.047], [1.831, 8.743, 24.599], [8.826, 3.494, 24.594], [0.073, 3.523, 22.637], [0.625, 5.463, 20.856], [4.023, 5.662, 20.06], [0.347, 9.209, 20.557], [9.794, 4.016, 16.524], [7.076, 3.526, 22.643], [7.078, 1.003, 22.844], [8.829, 8.744, 24.607], [1.622, 9.044, 18.59], [3.395, 8.74, 16.942], [7.076, 4.783, 24.226], [7.344, 0.752, 20.369], [4.053, 10.2, 20.932], [7.017, 2.411, 19.078], [8.832, 0.686, 24.655], [7.331, 3.936, 20.497], [1.971, 10.316, 20.891], [5.102, 7.192, 21.059], [0.691, 4.071, 14.353], [1.524, 6.222, 16.424], [3.586, 8.776, 22.648], [1.457, 7.361, 21.024], [8.829, 7.371, 23.135], [8.26, 10.238, 10.322], [0.549, 7.338, 14.252], [9.036, 7.062, 16.522], [1.61, 0.354, 13.68], [3.908, 6.829, 14.876], [8.91, 6.072, 20.088], [5.395, 6.757, 18.678], [8.478, 0.402, 15.804], [9.082, 4.946, 21.049], [1.728, 1.811, 17.164], [7.292, 8.436, 18.149], [0.861, 8.999, 16.331], [2.271, 5.392, 17.291], [7.647, 5.784, 19.474], [1.268, 3.052, 12.259], [7.766, 0.897, 14.754], [6.129, 6.612, 14.057], [2.6, 2.808, 17.444], [5.65, 6.021, 17.514], [5.248, 6.75, 15.069], [1.259, 4.127, 13.116], [2.952, 9.11, 18.183], [1.515, 9.393, 13.812], [8.184, 9.59, 16.177], [0.309, 8.634, 13.87], [9.607, 9.177, 13.612], [0.62, 8.985, 17.608], [8.906, 9.428, 11.203], [5.412, 9.216, 15.168], [3.042, 5.894, 18.253]]}, "structure_after_r2SCAN": {"cell_angstrom": [10.5, 10.5, 30.0], "elements": "O O O O O Si O Si O O O O Si O Si O Si O Si O O O O Si O Si Si Si O Si O O O Si O Si Si O Si Si O O Si O O Si O Si O O O O O O O Si Si O O O O Si O O O O O O Si O O Si O Hf O O O O Hf Hf O O Hf O O Hf O O Hf O Hf O O O O O Hf O Hf O O O O O O O Hf O O O Hf Hf Hf O O Hf O Hf Hf O O O Hf Hf Hf O O O O O O Hf Hf Hf O O Hf O O O O O O Hf B O O B O B O B O O O O B O O O O B B B B B O O B O B O O O", "tags": "000101110101011001100000000101101110000000101101110011000101111110111101122221211211221121212222121122221221211221121212221111222112111211111212111111111111111111111111111111", "positions_angstrom": [[1.98, 3.914, 8.102], [7.871, 2.614, 8.22], [5.545, 5.747, 6.724], [7.095, 9.863, 9.715], [4.013, 0.08, 6.144], [2.2, 1.967, 11.565], [5.185, 8.105, 10.522], [2.312, 5.737, 11.123], [9.98, 6.447, 5.342], [7.139, 2.806, 12.948], [4.756, 4.007, 8.492], [2.358, 4.069, 16.771], [0.583, 4.335, 8.832], [4.392, 9.025, 12.788], [8.527, 8.873, 12.544], [0.914, 9.46, 9.082], [7.845, 2.907, 6.605], [3.703, 5.103, 10.602], [2.05, 10.462, 9.65], [8.814, 4.104, 6.084], [8.344, 1.584, 5.77], [6.611, 7.559, 8.401], [1.002, 4.284, 5.688], [5.262, 9.753, 6.76], [1.362, 9.98, 6.568], [8.335, 0.04, 6.292], [10.143, 5.045, 6.183], [6.62, 1.896, 14.161], [5.351, 8.254, 6.137], [7.584, 6.122, 13.276], [6.028, 2.725, 15.407], [2.798, 0.661, 8.396], [1.869, 5.298, 12.631], [8.803, 8.589, 17.105], [2.653, 0.952, 12.759], [9.176, 7.733, 5.981], [5.084, 4.227, 6.922], [10.095, 8.07, 7.277], [2.203, 3.553, 6.514], [0.196, 9.522, 7.633], [6.27, 3.27, 6.354], [4.989, 9.603, 8.347], [5.625, 9.774, 13.571], [9.394, 0.018, 7.547], [8.789, 0.98, 10.101], [4.376, 3.741, 10.056], [2.123, 1.965, 6.209], [3.839, 8.502, 11.336], [5.765, 3.374, 10.764], [7.038, 5.243, 12.049], [6.756, 10.362, 6.631], [8.835, 9.25, 5.363], [8.477, 7.282, 12.598], [7.068, 9.433, 12.918], [10.26, 2.956, 9.004], [2.582, 0.539, 6.796], [6.294, 7.138, 6.854], [3.128, 9.712, 10.561], [7.734, 7.048, 6.173], [5.877, 6.976, 16.288], [8.368, 3.462, 10.701], [7.069, 3.706, 11.626], [8.535, 5.342, 14.294], [2.722, 7.312, 11.348], [1.31, 1.068, 10.559], [10.331, 5.324, 7.785], [3.384, 2.565, 10.626], [1.089, 5.246, 10.121], [8.806, 2.468, 9.518], [5.492, 0.888, 13.538], [3.7, 4.014, 6.106], [5.996, 8.763, 9.298], [9.201, 10.339, 20.332], [1.981, 7.505, 22.985], [5.479, 0.822, 24.513], [0.231, 1.136, 22.686], [5.478, 3.629, 24.451], [9.485, 1.381, 16.363], [8.982, 2.255, 22.98], [5.836, 2.762, 17.364], [1.209, 1.248, 14.62], [1.979, 0.822, 24.508], [0.483, 2.608, 15.956], [10.032, 9.032, 18.16], [5.483, 8.882, 24.459], [5.482, 7.506, 22.989], [2.478, 4.821, 20.374], [10.264, 6.285, 19.165], [3.732, 10.171, 24.084], [3.969, 2.694, 17.943], [0.233, 10.173, 24.082], [8.89, 7.541, 20.744], [3.731, 1.137, 22.693], [8.982, 6.07, 24.51], [5.476, 6.069, 24.512], [7.235, 8.914, 22.508], [2.385, 7.875, 15.248], [0.231, 6.389, 22.69], [5.638, 9.319, 17.089], [6.211, 9.718, 20.176], [1.98, 6.069, 24.506], [3.731, 6.389, 22.69], [1.977, 3.63, 24.445], [7.23, 6.39, 22.697], [4.065, 9.668, 18.856], [3.724, 3.659, 22.495], [0.228, 4.918, 24.075], [5.552, 4.514, 20.34], [0.231, 8.91, 22.504], [8.599, 2.389, 20.94], [10.097, 5.723, 15.438], [3.727, 4.919, 24.076], [5.48, 2.255, 22.984], [6.033, 0.654, 17.435], [5.877, 4.826, 17.418], [7.232, 10.172, 24.088], [5.426, 1.459, 20.911], [1.98, 2.254, 22.977], [6.938, 7.826, 19.937], [1.984, 8.88, 24.454], [8.98, 3.631, 24.449], [0.226, 3.66, 22.492], [0.768, 5.623, 20.693], [4.183, 5.776, 19.902], [0.473, 9.363, 20.421], [9.997, 4.222, 16.614], [7.229, 3.663, 22.498], [7.231, 1.14, 22.699], [8.983, 8.882, 24.462], [1.764, 9.136, 18.498], [3.502, 8.841, 16.822], [7.229, 4.92, 24.081], [7.481, 0.905, 20.174], [4.195, 10.364, 20.786], [7.186, 2.596, 18.929], [8.986, 0.823, 24.51], [7.493, 4.085, 20.358], [2.113, 10.455, 20.765], [5.259, 7.308, 20.924], [0.703, 4.125, 14.325], [1.685, 6.258, 16.256], [3.74, 8.913, 22.503], [1.604, 7.51, 20.881], [8.982, 7.508, 22.99], [8.272, 10.243, 10.275], [0.644, 7.472, 14.149], [9.159, 7.213, 16.421], [1.814, 0.48, 13.739], [4.039, 6.909, 14.794], [9.056, 6.222, 19.943], [5.525, 6.946, 18.547], [8.628, 0.582, 15.706], [9.234, 5.099, 20.91], [1.738, 1.963, 17.41], [7.444, 8.603, 18.035], [0.972, 9.022, 16.253], [2.46, 5.419, 17.083], [7.783, 5.953, 19.344], [1.245, 3.07, 12.24], [7.89, 1.029, 14.652], [6.247, 6.74, 13.954], [2.727, 2.879, 17.454], [5.776, 6.156, 17.412], [5.379, 6.85, 14.977], [1.267, 4.151, 13.083], [3.073, 9.223, 18.06], [1.659, 9.522, 13.789], [8.438, 9.756, 16.058], [0.437, 8.781, 13.79], [9.77, 9.377, 13.483], [0.754, 9.061, 17.53], [8.943, 9.373, 11.077], [5.563, 9.349, 15.134], [3.211, 5.914, 18.067]]}, "run_times": ["melt and quench of 2 cells with the learned potential PET-MAD, 64 runs (174 atoms): 2,327 to 4,877 s each on 4 vCPUs (AMD EPYC, Intel Xeon).", "r²SCAN relaxation, 128 runs (174 atoms): 106 to 581 s each on 16 vCPUs (AMD EPYC, Intel Xeon).", "HSE06 single point, 4 runs (174 atoms): 406 to 969 s each on 16 vCPUs (AMD EPYC, Intel Xeon)."]}